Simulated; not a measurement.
{"formula": "NiSnSbO6", "space_group": "C2/c", "property": "refractive index and optical absorption", "method": {"name": "r²SCAN+U by independent particles, moved to HSE06's gap, without excitons, local fields, phonons or spin–orbit coupling", "program": "dft", "known_error": "We have no test on magnets, and in our tests on 54 other crystals with direct gaps over 1.2 eV, it missed the refractive index measured below the gap by 3% on average."}, "notes": ["The onsets share the error of HSE06's gap. In our tests on 44 magnetic insulators of 3d metals, HSE06 missed the measured gap, mostly an edge of absorption, by 0.7 eV on average, and was usually too wide.", "The remaining notes are on the crystal's structure and ground state.", "In our tests on oxides, the gap in r²SCAN with a U missed measured ones by 0.5 eV on average, and was about as often too wide as too narrow.", "r²SCAN+U can choose the wrong magnetic order, or give one to a crystal that really has none."], "caution": "Some of these results are doubtful; see the notes after them.", "structure": {"cell": {"a": 5.377, "b": 9.015, "c": 8.562, "beta": 94.18}, "sites": [["Ni", "4a", 0, 0, 0], ["Sn", "4e", 0, 0.3281, 0.25], ["Sb", "4e", 0, 0.6733, 0.25], ["O", "8f", 0.1322, 0.4945, 0.6176], ["O", "8f", 0.1582, 0.1702, 0.63], ["O", "8f", 0.1736, 0.1641, 0.1313]], "relaxed_in": "r²SCAN+U (U = 2.4 eV on Ni)", "starting_structure": "a calculated one from the Alexandria database"}, "values": {"refractive_index_at_long_wavelengths": 2.44, "electronic_permittivity": 6.18, "refractive_index_at_589_nm": 2.72, "refractive_index_at_589_nm_by_polarisation": {"at 25° from c": 4.21, "along b": 1.87, "at 21° from a": 2.08}, "birefringence_at_long_wavelengths": 1.087, "birefringence_at_589_nm": 2.349, "abbe_number": null, "onset_of_direct_absorption_at_1_per_μm_eV": 1.69, "onset_above_band_gap_eV": 0.15, "onset_of_direct_absorption_at_10_per_μm_eV": 1.75, "direct_absorption_at_589_nm_per_μm": 42, "efficiency_of_an_ideal_solar_cell_0.5_μm_thick_by_direct_absorption_percent": 25.8}, "ground_state": {"method": "r²SCAN+U", "program": "dft", "energy_above_hull_meV_per_atom": 207, "magnetic_order": "antiferromagnetic", "kind_of_order_is_decided_in_this_method": false}, "notes_on_the_results": {"notes": ["Every transition is moved up by 1.00 eV, which makes the least direct gap 1.69 eV, as in HSE06. The band gap in HSE06 is 1.54 eV, and without phonons nothing is absorbed between the two.", "The transition across r²SCAN+U's least direct gap is forbidden or nearly so: its Kane energy 2|p|²/m is under 0.01 eV. No transition at that point up to 3.0 eV higher has a mean Kane energy of 1 eV. But absorption is strong just above that gap, so the transition across the least direct gap doesn't describe the edge.", "The polarisations' onsets lie close together: their spread, from where one reaches 1 per μm to where all do, is 0.07 eV.", "Up to 9 eV, the mean ε₂, smoothed by 0.1 eV, has peaks of 13 at 2.0 eV and 2.6 at 7.2 eV.", "Light of 589 nm lies above the direct gap, so the index there is the real part of a complex one, which we haven't tested and which can change fast with the wavelength. The mean index doesn't rise from 656 nm to 486, where it is 3.56 and 1.67, so it has no Abbe number.", "The mean indices, the absorption, its onsets and the efficiency are from n and k averaged over the three principal polarisations, whose permittivities are the eigenvalues of the complex tensor. The electronic permittivity is the mean of those eigenvalues in the static limit, and so needn't be the mean index squared. At 589 nm the three polarisations have indices of 1.87, 2.08 and 4.22, and coefficients 4πk/λ of 8.5, 1.7 and 116 per μm. Where the polarisations differ much, a real film or powder can be far from their mean, depending on its grains' size and orientation. Strong transitions at lower photon energies push at least one polarisation's ε₁ near or below zero there. Local fields and those transitions' lifetimes would move and weaken that resonance, so the values at this wavelength are only rough.", "Sunlight (AM1.5G) offers 27.5 mA/cm² above the band gap of 1.54 eV, of which a film 500 nm thick on a mirror, with no reflection at its front, absorbs 22.6 by direct transitions. With only the radiative loss of a perfect absorber with that gap, a film's efficiency would be 25.8%. That is as uncertain as the absorption near the edge.", "The shift exceeds the gap that it corrects, so the strength of the absorption near the edge is uncertain. Where that absorption is strong, the index is uncertain too, even at long wavelengths. In a magnet one shift for all transitions is crude, and those within an ion's own shell, which colour many such crystals, are missing. If p, d or f levels of Sb form a band edge, spin–orbit coupling mixes them, which can brighten a weak or forbidden transition, though not one that parity forbids.", "The remaining notes are on the crystal's structure and ground state.", "The crystal's relaxation began in space group P-31c with 18 atoms in the primitive cell, and didn't keep that symmetry.", "Against the structure on which the magnetic orders were first compared, the lowest one's relaxation strains the crystal by up to 4.7% and shifts atoms by up to 0.16 Å."]}, "run_times": {"this_property": ["HSE06 single point with band energies (36 atoms, 20 k-points, bands at 10 k-points, spin-polarised): 1.9 min on 16 vCPUs (AMD EPYC).", "r²SCAN+U single point with independent-particle optics (36 atoms, 300 k-points, 281 bands, k·p interpolation between the k-points, spin-polarised): 6.7 min on 16 vCPUs (AMD EPYC).", "r²SCAN+U single point with independent-particle optics (36 atoms, 300 k-points, 1 k-point for the optics, 65 empty bands, spin-polarised): 2.7 min on 16 vCPUs (AMD EPYC).", "Together these used 3.0 vCPU-hours."]}}